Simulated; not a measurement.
{"formula": "CuAl2", "space_group": "I4/mcm", "property": "vacancy", "of": {"defect": "Al vacancy", "charge": 0}, "method": {"name": "r²SCAN supercell, relaxed in a fixed cell", "program": "dft", "known_error": "In 25 pure metals the vacancy's energy was 0.3 eV from the measured one on average and up to 1.1 eV off; no alloy or metallic compound was checked, and of magnetic compounds only two oxides, whose O vacancies were 0.3 and 0.9 eV too high."}, "notes": ["It is in a supercell of 48 atoms that repeats every 9.6 Å.", "The remaining notes are on the crystal's structure and ground state.", "A real form can lie above another if it is made at high pressure or temperature. DFT can also misrank two forms, as r²SCAN puts rutile above anatase, and hcp Co above bcc."], "caution": "Some of these results are doubtful; see the notes after them.", "values": {"formation_energy_with_its_atom_put_in_its_element_eV": 1.35, "the_same_with_no_atom_moved_eV": 1.43, "element_as": "fcc Al (space group Fm-3m)", "change_of_net_moment_muB": 0.0}, "structure": {"cell": {"a": 5.997, "c": 4.805}, "sites": [["Cu", "4a", 0, 0, 0.25], ["Al", "8h", 0.1593, 0.6593, 0]], "relaxed_in": "r²SCAN", "starting_structure": "a measured one from the Crystallography Open Database"}, "ground_state": {"method": "r²SCAN", "program": "dft", "energy_above_hull_meV_per_atom": 52, "magnetic_order": "none"}, "notes_on_the_results": {"notes": ["Relaxing moves the nearest atoms: 4 Cu by 0.03 Å outwards on average; 3 Al by 0.04 to 0.14 Å inwards.", "A learned potential (PET-OMat) gave DFT its first guess. It also pushed the atoms around this vacancy to look for other minima, and the lowest that it reached in that way led DFT to a higher form. Also relaxed: the same site from a pushed guess, 0.29 eV higher (its largest move is Cu's 2.49 Å and its tightest new contact is Cu–Cu at 2.59 Å).", "The crystal lies above a mixture that has elemental Al, so Al's chemical potential in it may be above the element's, which would raise the energy by as much.", "The remaining notes are on the crystal's structure and ground state.", "The crystal lies 52 meV per atom above another structure of this formula, one from the Materials Project in space group Fm-3m."]}, "run_times": {"this_property": ["The learned potential PET-OMat, relaxations of a supercell with a vacancy (47 atoms, 1 defect position): 24 s on 16 vCPUs (Intel Xeon).", "r²SCAN relaxation in a fixed cell, 3 runs (3×3×3 k-mesh): from 87 s (47 atoms, 3 steps) to 3.5 min (47 atoms, 4 steps) on 16 vCPUs, summing to 6.4 min.", "r²SCAN single point, 6 runs (47 atoms): from 25 s (3×3×3 k-mesh) to 4.2 min (3×3×3 k-mesh, spin-polarised) on 16 vCPUs, summing to 15 min.", "r²SCAN single point, 2 runs (6 atoms): 4 s (6×6×6 k-mesh) and 25 s (12×12×12 k-mesh) on 4 vCPUs (Intel Xeon).", "Together these used 5.7 vCPU-hours.", "Its runs, timed or not, include those on the perfect crystal, but not any shared ones behind its element's energy."]}}